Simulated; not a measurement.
{"formula": "Ho2Ti2O7", "space_group": "Fd-3m", "property": "elastic stiffness", "method": {"name": "r²SCAN, from the stresses under strains of about 1% with the atoms relaxed, at 0 K", "program": "our DFT code", "known_error": "In our tests of r²SCAN on semiconductors and insulators without moments, the bulk modulus was typically 6% from the measured one (167 crystals), and the shear modulus 4%, mostly too high (57)."}, "notes": ["The constants are the independent ones, in Voigt's notation.", "The first three moduli are a polycrystal's, as Hill's means of Reuss's and Voigt's bounds, and they give the sound speeds and the Debye temperature. The hydrostatic bulk modulus is a single crystal's, in the limit of zero pressure. The minimum conductivity is Cahill's estimate of what vibrations alone would carry in the same solid fully disordered, at high temperature, and isn't the crystal's.", "An elastically stable crystal can still have unstable vibrations.", "With 4f held in the core, any softening from those electrons' order or their response to a strain is left out. In our tests on 19 such crystals of trivalent lanthanides, eight of them elements, the bulk modulus was typically 4% from the measured one.", "The remaining notes are on the crystal's structure and ground state.", "A real form can lie above another if it is made at high pressure or temperature. DFT can also misrank two forms, as r²SCAN puts rutile above anatase, and hcp Co above bcc.", "Ho is calculated as trivalent, with its 4f electrons held in the core, so their moment and levels are left out. Its PAW file is pslibrary's, regenerated with an added f projector that was set by agreement with VASP.", "The gap in r²SCAN is usually too narrow, but the 4f levels that are left out, above all Pr's and Tb's, can really lie inside a wide gap, and make the real one narrower still."], "structure": {"origin_choice": 2, "cell": {"a": 10.054}, "sites": [["Ho", "16c", 0, 0, 0], ["Ti", "16d", 0.5, 0.5, 0.5], ["O", "8a", 0.125, 0.125, 0.125], ["O", "48f", 0.4192, 0.125, 0.125]], "relaxed_in": "r²SCAN", "starting_structure": "a calculated one from the Materials Project"}, "values": {"bulk_modulus_GPa": 210, "shear_modulus_GPa": 114, "young_modulus_GPa": 289, "poisson_ratio": 0.27, "elastically_stable": true, "elastic_constants_GPa": {"C11": 374, "C12": 128, "C44": 108}, "density_g_per_cm3": 7.03, "hydrostatic_bulk_modulus_GPa": 210, "bulk_modulus_bounds_GPa": [210, 210], "shear_modulus_bounds_GPa": [113, 114], "universal_anisotropy_index": 0.02, "bulk_over_shear_modulus": 1.85, "young_moduli_along_x_y_z_GPa": [310, 310, 310], "linear_compressibilities_along_x_y_z_per_TPa": [1.59, 1.59, 1.59], "longitudinal_sound_speed_km_per_s": 7.17, "transverse_sound_speed_km_per_s": 4.02, "mean_sound_speed_km_per_s": 4.47, "debye_temperature_K": 589, "minimum_lattice_thermal_conductivity_W_per_m_K": 1.7}, "measured": ["The measured bulk modulus is 193.5 GPa, at room temperature, by resonant ultrasound spectroscopy, on a single crystal (Luan, thesis, 2011).", "The measured elastic constants are C₁₁ = 348.4 GPa, C₁₂ = 116.1 GPa and C₄₄ = 97.7 GPa, at room temperature, by resonant ultrasound spectroscopy, on a single crystal (Luan, thesis, 2011).", "Crystals usually soften as they warm, so a modulus that is measured at room temperature tends to lie below the true one at 0 K.", "Measured: C11 354 GPa (cubic pyrochlore, single crystal, 1.3 K, ultrasonic pulse-echo).", "Measured: C44 97.65 GPa (single crystal, resonant ultrasound spectroscopy).", "Measured: bulk modulus 213 GPa (high-pressure X-ray diffraction).", "Measured: density 6940 kg/m³.", "Measured: density 6940 kg/m³, or 6.94 g/cm³."], "ground_state": {"method": "r²SCAN", "program": "our DFT code", "energy_above_hull_meV_per_atom": 14, "magnetic_order_without_4f_moments": "none"}, "notes_on_the_results": {"notes": ["The remaining notes are on the crystal's structure and ground state.", "The crystal lies 14 meV per atom above another structure of this formula, one from the Materials Project in space group P2_1."]}, "run_times": {"this_property": ["Our DFT code, r²SCAN relaxation in a fixed cell for the elastic constants, 2 runs (22 atoms, 4×4×4 k-mesh, 3 steps): 12 s each on 16 vCPUs (AMD EPYC)."]}}